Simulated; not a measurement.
{"material": "amorphous SiO₂/largely crystalline HfO₂ with an oxide layer of Ac, at 3.6×10¹⁴ cations/cm²", "family": "thinner and thicker dipole layers between amorphous silica and largely crystalline hafnia", "design": {"dopant": "Ac", "codopant": null, "share": 50, "cations": 4}, "added_cations_1e14_per_cm2": {"Ac": 3.63}, "method": "Learned potentials made this structure. NEP89 quenched the two films, and PET-MAD relaxed them, and then, with every mass set to 25 u, melted the middle of the stack at 5000 K, held it at 3200 K for 4.5 ps, cooled it to 1400 K in 9 ps and then to 100 K, and relaxed it. r²SCAN at 500 eV (PAW, Γ point, dipole correction) then relaxed it for up to 12 steps, towards 0.12 eV/Å. Atoms tagged 0 stayed where the potentials put them, and those tagged 2 moved as one body. The undoped stacks' and crystalline oxides' values were calculated beforehand in the DFT code, with the same PAW files. A threshold shift is the vacuum step of a blank, which is the same stack with a layer of HfO₂, less this stack's. The blank's layer has as many cations as this one. What HSE06 adds to the blank is taken from a blank with eight. No cell was tested for whether bonds still join the silica to the hafnia.", "check_against_measurements": "At this dose the method failed its check. With La, Al and Y, mean shifts from the blank were 0.165 V off, where predicting no shift gives 0.166, though the three came out in the measured order. From the stack with no layer, which wasn't the check's zero, they were 0.05 V off. The measured values were interpolated or scaled from other doses, and the other elements and quantities are unchecked at this one. No measured shift was compared for Ac.", "limits": "There is no silicon channel, gate metal or fixed charge, and the layer was put at the interface by hand. The potentials have no explicit long-range electrostatics. PET-MAD's energies favour large dipoles more than r²SCAN's do, so it probably exaggerates differences between layers. The slab's free faces can set its gap. The melt's height is fixed by an assumed volume for each oxide, which the added thickness mostly repeats.", "note": "This is one small glass. Its step scatters from glass to glass by 0.6 to 1.2 V, depending on the layer, so only the mean of many is a prediction. A state's shares are as the DFT code divides it among the atoms, and another division would give other shares.", "zero_of_the_shifts": "The blank only adds HfO₂ to HfO₂, which should shift nothing, yet its vacuum step lies 0.21 ± 0.05 V from that of the stack with no layer, for an unknown cause. So the zero of these shifts is unsure by about that much, and those from the blank were mostly more negative than the measured ones.", "threshold_shift_of_all_cells_V": {"mean": -0.321, "standard_error": 0.074, "cells": 128, "mean_from_the_stack_with_no_layer": -0.108}, "r2SCAN": {"vacuum_step_hafnia_less_silica_eV": -1.071, "slab_gap_eV": 4.478, "highest_filled_state_shares": {"O": 0.94, "Si": 0.0, "Hf": 0.05, "Ac": 0.0}, "lowest_empty_state_shares": {"O": 0.39, "Si": 0.0, "Hf": 0.6, "Ac": 0.0}, "threshold_shift_V": -0.716, "largest_force_left_eV_per_angstrom": 0.083, "dopants": {"Ac": {"effective_coordination_number": 5.97, "oxygen_bond_angstrom": 2.549, "share_of_its_oxygens_on_Si": 0.25, "share_of_its_oxygens_on_Hf": 0.75}}, "Si_O_Si_bridges": 44, "oxygens_on_one_Si": 8, "O_O_bonds": 0}, "structure_from_the_learned_potentials": {"cell_angstrom": [10.5, 10.5, 28.0], "elements": "O O O O O Si Si O Si Si Si Si O O O O O O Si O O O Si O Si Si O Si Si O O O O O O Si O O O O Si O O O O Si Si Si O O O Si Si Si O O O O O O O Si O O O Si O O Si Si O O Hf O O O Hf Hf O O O O Hf O O Hf O O Hf O Hf O O O Hf O O O O O Hf Hf O O O O O O O Hf O O O O O O O Hf Hf Hf Hf O O O O O Hf O O Hf Hf O O Hf Hf O O Hf Hf O Hf Hf O O O O O Ac O Ac Ac Ac O O", "tags": "0001110111010010110000111011001110100011000101001010110000100111100011111221121121211121112222111222211222222112111211222111222222121121121112211111111111", "positions_angstrom": [[0.65, 7.372, 8.51], [7.923, 1.244, 8.738], [8.606, 9.774, 5.725], [2.142, 4.053, 15.267], [3.093, 9.901, 10.308], [7.99, 6.602, 9.862], [7.054, 9.508, 6.168], [6.689, 6.138, 10.723], [8.118, 2.84, 9.173], [6.14, 4.602, 10.846], [3.577, 5.791, 7.1], [4.111, 8.912, 13.293], [9.646, 9.429, 8.033], [1.666, 3.479, 5.173], [8.787, 8.017, 9.964], [0.365, 2.667, 7.272], [9.639, 4.623, 13.06], [2.466, 6.207, 10.875], [6.63, 6.561, 6.903], [2.725, 1.775, 6.795], [2.504, 6.864, 6.501], [7.392, 6.573, 8.348], [2.522, 2.365, 11.434], [1.373, 1.195, 11.264], [6.112, 3.851, 13.936], [6.426, 0.661, 8.476], [5.589, 0.392, 9.827], [9.58, 5.988, 12.192], [10.016, 9.482, 6.465], [9.395, 3.806, 5.401], [9.109, 2.764, 10.436], [9.166, 5.692, 10.629], [4.965, 9.554, 12.015], [0.58, 0.2, 6.282], [5.384, 1.291, 17.175], [1.262, 1.297, 7.285], [8.175, 3.65, 7.714], [7.003, 2.709, 5.474], [6.738, 3.552, 9.786], [4.558, 4.702, 10.61], [0.353, 3.848, 6.125], [1.536, 0.612, 8.713], [5.041, 6.431, 7.192], [3.951, 1.583, 11.434], [3.737, 4.37, 6.355], [2.141, 6.74, 12.35], [5.783, 1.675, 5.784], [3.136, 2.977, 5.79], [8.531, 10.414, 13.686], [4.432, 2.27, 5.056], [4.025, 10.138, 14.306], [7.929, 3.869, 6.127], [3.073, 4.965, 10.045], [1.592, 10.48, 10.166], [6.676, 9.743, 7.741], [6.801, 7.912, 5.998], [5.627, 1.62, 7.418], [6.175, 0.134, 5.342], [2.745, 8.199, 12.712], [0.434, 5.36, 6.742], [0.163, 8.031, 6.048], [10.155, 8.481, 9.216], [0.494, 9.316, 10.342], [8.585, 7.074, 12.898], [0.526, 6.752, 12.453], [0.928, 6.899, 6.954], [2.892, 5.455, 8.532], [7.207, 5.324, 6.016], [4.433, 0.103, 10.893], [2.933, 4.143, 13.895], [2.352, 3.515, 10.298], [2.78, 5.669, 13.388], [10.11, 2.202, 17.205], [1.528, 0.182, 20.931], [10.272, 8.287, 22.941], [8.642, 3.76, 17.559], [5.953, 6.886, 15.455], [3.275, 1.598, 21.414], [6.791, 9.376, 18.72], [1.319, 1.142, 17.121], [6.777, 0.228, 22.885], [3.361, 9.28, 19.181], [10.273, 6.847, 21.417], [5.424, 3.945, 17.164], [6.78, 4.087, 19.27], [8.376, 5.448, 18.811], [5.024, 7.961, 21.127], [8.901, 6.411, 17.085], [1.571, 0.012, 18.786], [10.274, 8.006, 15.409], [5.025, 9.434, 22.516], [8.536, 5.433, 20.931], [3.274, 0.229, 22.887], [8.521, 7.959, 21.129], [5.064, 10.402, 18.746], [3.222, 1.273, 19.137], [6.855, 2.482, 14.352], [6.771, 8.287, 22.944], [5.024, 2.713, 21.124], [6.776, 5.478, 22.886], [5.025, 4.184, 22.514], [1.67, 5.246, 18.849], [4.942, 7.691, 14.011], [10.277, 5.478, 22.891], [3.275, 5.479, 22.889], [3.275, 8.289, 22.941], [8.536, 0.181, 20.931], [1.527, 5.431, 20.932], [10.277, 0.227, 22.889], [8.878, 8.555, 14.172], [0.769, 3.85, 17.714], [8.525, 2.71, 21.129], [3.335, 6.619, 19.259], [4.78, 6.51, 17.013], [9.974, 9.245, 18.624], [1.524, 7.96, 21.13], [10.305, 6.397, 19.243], [3.331, 7.974, 17.671], [3.273, 6.849, 21.416], [6.772, 6.848, 21.417], [1.525, 9.434, 22.516], [6.764, 6.57, 19.204], [4.487, 3.714, 14.133], [10.25, 1.315, 19.225], [5.029, 0.186, 20.93], [10.276, 3.037, 22.938], [8.525, 9.433, 22.516], [6.773, 3.038, 22.94], [1.527, 2.71, 21.127], [1.527, 4.183, 22.516], [10.465, 7.74, 17.424], [3.277, 3.038, 22.94], [1.605, 6.468, 17.22], [5.109, 5.257, 18.753], [6.774, 1.6, 21.415], [1.642, 9.007, 17.352], [4.732, 9.231, 16.982], [8.528, 4.183, 22.515], [8.392, 10.44, 18.901], [6.762, 1.381, 19.345], [6.866, 2.718, 17.815], [10.276, 1.597, 21.414], [5.026, 5.434, 20.93], [3.341, 4.146, 18.802], [6.623, 5.181, 14.728], [6.476, 4.043, 12.344], [8.302, 1.106, 17.198], [3.264, 2.638, 16.968], [7.318, 8.357, 15.372], [9.052, 2.232, 12.798], [10.334, 4.997, 15.441], [6.156, 0.14, 15.229], [9.962, 2.679, 15.254], [2.261, 3.08, 12.857]]}, "structure_after_r2SCAN": {"cell_angstrom": [10.5, 10.5, 28.0], "elements": "O O O O O Si Si O Si Si Si Si O O O O O O Si O O O Si O Si Si O Si Si O O O O O O Si O O O O Si O O O O Si Si Si O O O Si Si Si O O O O O O O Si O O O Si O O Si Si O O Hf O O O Hf Hf O O O O Hf O O Hf O O Hf O Hf O O O Hf O O O O O Hf Hf O O O O O O O Hf O O O O O O O Hf Hf Hf Hf O O O O O Hf O O Hf Hf O O Hf Hf O O Hf Hf O Hf Hf O O O O O Ac O Ac Ac Ac O O", "tags": "0001110111010010110000111011001110100011000101001010110000100111100011111221121121211121112222111222211222222112111211222111222222121121121112211111111111", "positions_angstrom": [[0.65, 7.372, 8.51], [7.923, 1.244, 8.738], [8.606, 9.774, 5.725], [2.137, 4.064, 15.179], [3.086, 9.927, 10.309], [8.008, 6.582, 9.848], [7.054, 9.508, 6.168], [6.729, 6.094, 10.723], [8.146, 2.841, 9.16], [6.156, 4.568, 10.861], [3.577, 5.791, 7.1], [3.906, 9.04, 13.297], [9.646, 9.429, 8.033], [1.666, 3.479, 5.173], [8.774, 8.019, 9.954], [0.365, 2.667, 7.272], [9.556, 4.541, 12.922], [2.534, 6.255, 10.843], [6.63, 6.561, 6.903], [2.725, 1.775, 6.795], [2.504, 6.864, 6.501], [7.392, 6.573, 8.348], [2.478, 2.417, 11.384], [1.349, 1.218, 11.249], [6.08, 3.919, 13.959], [6.426, 0.661, 8.476], [5.589, 0.392, 9.83], [9.588, 5.904, 12.073], [10.016, 9.482, 6.465], [9.395, 3.806, 5.401], [9.211, 2.783, 10.334], [9.231, 5.665, 10.488], [4.895, 9.707, 12.098], [0.58, 0.2, 6.282], [5.3, 0.95, 16.903], [1.262, 1.297, 7.285], [8.175, 3.65, 7.714], [7.003, 2.709, 5.474], [6.764, 3.517, 9.803], [4.574, 4.674, 10.594], [0.353, 3.848, 6.125], [1.536, 0.612, 8.713], [5.041, 6.431, 7.192], [3.92, 1.661, 11.368], [3.737, 4.37, 6.355], [2.156, 6.74, 12.319], [5.783, 1.675, 5.784], [3.136, 2.977, 5.79], [8.45, 10.332, 13.496], [4.432, 2.27, 5.056], [3.729, 10.276, 14.278], [7.929, 3.869, 6.127], [3.093, 4.975, 10.041], [1.581, 10.49, 10.17], [6.676, 9.743, 7.741], [6.801, 7.912, 5.998], [5.627, 1.62, 7.418], [6.175, 0.134, 5.342], [2.611, 8.257, 12.667], [0.434, 5.36, 6.742], [0.163, 8.031, 6.048], [10.149, 8.477, 9.219], [0.485, 9.322, 10.343], [8.582, 7.014, 12.706], [0.549, 6.597, 12.418], [0.928, 6.899, 6.954], [2.892, 5.455, 8.532], [7.207, 5.324, 6.016], [4.405, 0.17, 10.886], [2.952, 4.182, 13.829], [2.315, 3.548, 10.233], [2.9, 5.726, 13.344], [10.01, 1.971, 16.926], [1.416, -0.088, 20.651], [10.161, 8.017, 22.661], [8.544, 3.534, 17.265], [5.787, 7.082, 15.487], [3.164, 1.329, 21.134], [6.739, 9.101, 18.509], [1.183, 0.864, 16.857], [6.665, -0.041, 22.606], [3.322, 9.03, 18.863], [10.162, 6.577, 21.138], [5.286, 3.63, 16.897], [6.677, 3.815, 18.961], [8.25, 5.205, 18.53], [4.912, 7.692, 20.847], [8.764, 6.25, 16.869], [1.472, -0.227, 18.514], [10.196, 7.866, 15.245], [4.913, 9.165, 22.236], [8.424, 5.163, 20.652], [3.163, -0.04, 22.607], [8.41, 7.689, 20.85], [5.03, 10.101, 18.463], [3.115, 1.014, 18.87], [6.86, 2.587, 14.468], [6.659, 8.018, 22.664], [4.913, 2.443, 20.844], [6.664, 5.208, 22.606], [4.913, 3.915, 22.235], [1.563, 4.971, 18.586], [4.842, 7.892, 13.985], [10.166, 5.208, 22.611], [3.163, 5.21, 22.609], [3.164, 8.019, 22.662], [8.424, -0.088, 20.652], [1.415, 5.162, 20.652], [10.165, -0.043, 22.609], [8.847, 8.472, 13.994], [0.646, 3.594, 17.486], [8.414, 2.44, 20.849], [3.193, 6.36, 19.023], [4.581, 6.166, 16.815], [9.915, 9.031, 18.45], [1.412, 7.69, 20.851], [10.19, 6.144, 18.993], [3.209, 7.664, 17.432], [3.162, 6.58, 21.136], [6.661, 6.579, 21.138], [1.414, 9.165, 22.237], [6.632, 6.303, 18.927], [4.46, 3.622, 14.018], [10.128, 1.093, 18.964], [4.918, -0.084, 20.651], [10.165, 2.768, 22.659], [8.414, 9.164, 22.236], [6.662, 2.769, 22.66], [1.416, 2.44, 20.847], [1.416, 3.914, 22.236], [10.36, 7.538, 17.235], [3.166, 2.768, 22.661], [1.475, 6.241, 16.996], [4.973, 4.946, 18.47], [6.662, 1.33, 21.136], [1.555, 8.762, 17.12], [4.801, 8.724, 16.676], [8.417, 3.914, 22.236], [8.31, 10.218, 18.619], [6.673, 1.129, 19.053], [6.773, 2.47, 17.484], [10.165, 1.327, 21.135], [4.914, 5.165, 20.65], [3.218, 3.874, 18.525], [6.395, 5.344, 14.661], [6.48, 4.0, 12.352], [8.219, 0.852, 16.892], [3.157, 2.324, 16.654], [7.321, 8.376, 15.206], [9.085, 2.14, 12.69], [10.277, 4.866, 15.277], [6.151, 0.102, 14.824], [9.997, 2.489, 14.999], [2.207, 3.179, 12.772]]}, "run_times": ["melt and quench of 2 cells with the learned potential PET-MAD, 64 runs (154 atoms): 1,925 to 4,629 s each on 4 vCPUs (AMD EPYC, Intel Xeon).", "r²SCAN relaxation, 128 runs (154 atoms): 229 to 1,231 s each on 16 vCPUs (AMD EPYC, Intel Xeon).", "HSE06 single point, 4 runs (154 atoms): 626 to 1,275 s each on 16 vCPUs (AMD EPYC)."]}